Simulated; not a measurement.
{"formula": "Au4Zn3", "space_group": "Im-3m", "property": "Bader charges", "method": {"name": "r²SCAN, with Bader's analysis of the density", "program": "our DFT code", "known_error": "In our tests on over 100 crystals, our DFT code's and VASP's mean charges of an element differed by 0.01 e in the median, and by about 0.3 e at most, in perchlorates, where our DFT code's match a calculation with all the electrons."}, "notes": ["A Bader charge is not an oxidation state: in a salt it's usually smaller, and in an alloy it also counts how the atoms share the space.", "Our own script averages the atoms' charges, and gives any maximum of the density on a bond between two like atoms of a non-metal or metalloid to those atoms.", "Electrons between the atoms, as in an electride, count as an atom's unless the density has a maximum there.", "The values leave out spin–orbit coupling."], "caution": "The crystal's structure or ground state is in some doubt; see the notes after the results.", "structure": {"cell": {"a": 6.191}, "sites": [["Au", "8c", 0.25, 0.25, 0.25], ["Zn", "6b", 0, 0.5, 0.5]], "relaxed_in": "r²SCAN", "starting_structure": "a calculated one from the Open Quantum Materials Database"}, "values": {"mean_charges_e": {"Au": -0.48, "Zn": 0.64}, "mean_basin_volumes_Å3": {"Au": 21.3, "Zn": 11.1}}, "ground_state": {"method": "r²SCAN", "program": "our DFT code", "energy_above_hull_meV_per_atom": 36, "magnetic_order": "none"}, "notes_on_the_results": {"notes": ["The remaining notes are on the crystal's structure and ground state.", "Another structure of this formula, one from Alexandria in space group R-3, lies 21 meV per atom below the crystal."]}, "run_times": {"this_property": ["Our DFT code, r²SCAN single point with Bader charges (7 atoms, 9×9×9 k-mesh): 11 s on 4 vCPUs (AMD EPYC)."]}}